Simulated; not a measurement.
{"material": "amorphous SiO₂/largely crystalline HfO₂ with an oxide layer of 75% Nb and 25% Ac", "family": "dipole layers between amorphous silica and largely crystalline hafnia", "design": {"dopant": "Ac", "codopant": "Nb", "share": 75}, "added_cations_1e14_per_cm2": {"Ac": 1.81, "Nb": 5.44}, "method": "Learned potentials made this structure. NEP89 quenched the two films, and PET-MAD relaxed them, and then, with every mass set to 25 u, melted the middle of the stack at 5000 K, held it at 3200 K for 4.5 ps, cooled it to 1400 K in 9 ps and then to 100 K, and relaxed it. r²SCAN at 500 eV (PAW, Γ point, dipole correction) then relaxed it for up to 12 steps, towards 0.12 eV/Å. Atoms tagged 0 stayed where the potentials put them, and those tagged 2 moved as one body. The undoped stacks' and crystalline oxides' values were calculated beforehand in the DFT code, with the same PAW files. A threshold shift is the vacuum step of a blank, which is the same stack with a layer of HfO₂, less this stack's.", "check_against_measurements": "This method missed its check: for six elements, differences between mean shifts were 0.32 V off, where 0.25 was allowed and predicting no change gives 0.44. That supports a large change's direction, and not its size. The other quantities are unchecked. No measured shift was compared for Ac. No measured shift was compared for Nb.", "limits": "There is no silicon channel, gate metal or fixed charge, and the layer was put at the interface by hand. The potentials have no explicit long-range electrostatics. PET-MAD's energies favour large dipoles more than r²SCAN's do, so it probably exaggerates differences between layers. The slab's free faces can set its gap. The melt's height is fixed by an assumed volume for each oxide, which the added thickness mostly repeats.", "note": "This is one small glass. Its step scatters from glass to glass by 0.6 to 1.2 V, depending on the layer, so only the mean of many is a prediction. A state's shares are as the DFT code divides it among the atoms, and another division would give other shares.", "zero_of_the_shifts": "The blank only adds HfO₂ to HfO₂, which should shift nothing, yet its vacuum step lies 0.26 ± 0.05 V from that of the stack with no layer, for an unknown cause. So the zero of these shifts is unsure by about that much, and those from the blank were mostly more negative than the measured ones. This layer's mean shift is negative from the blank and positive from the stack with no layer, so the calculation doesn't show which way it moves a threshold.", "threshold_shift_of_all_cells_V": {"mean": -0.181, "standard_error": 0.074, "cells": 128, "mean_from_the_stack_with_no_layer": 0.084}, "r2SCAN": {"vacuum_step_hafnia_less_silica_eV": -1.12, "slab_gap_eV": 3.255, "highest_filled_state_shares": {"Si": 0.0, "O": 0.94, "Hf": 0.05, "Nb": 0.0, "Ac": 0.0}, "lowest_empty_state_shares": {"Si": 0.0, "O": 0.33, "Hf": 0.04, "Nb": 0.62, "Ac": 0.0}, "threshold_shift_V": -1.022, "largest_force_left_eV_per_angstrom": 0.095, "dopants": {"Ac": {"effective_coordination_number": 6.27, "oxygen_bond_angstrom": 2.532, "share_of_its_oxygens_on_Si": 0.38, "share_of_its_oxygens_on_Hf": 0.62}, "Nb": {"effective_coordination_number": 4.33, "oxygen_bond_angstrom": 1.898, "share_of_its_oxygens_on_Si": 0.21, "share_of_its_oxygens_on_Hf": 0.58}}, "Si_O_Si_bridges": 43, "oxygens_on_one_Si": 10, "O_O_bonds": 0}, "structure_from_the_learned_potentials": {"cell_angstrom": [10.5, 10.5, 30.0], "elements": "Si Si O O O Si O Si Si O O Si O O Si O O O O O O Si O O Si Si Si Si O O O Si O O O O Si O Si O O O O O Si O O O Si O O Si O Si O O Si O O O Si O Si O O O O O Si O Si O Hf O Hf O O O O O O O O O Hf Hf Hf Hf O O O O O O O Hf Hf Hf O O O O O Hf Hf O O O O Hf O Hf O O O Hf O Hf Hf O Hf O O Hf O O O O Hf Hf Hf O Hf O O O O O Hf O Hf O O O O O O O O Nb O Nb O Ac O Nb Ac Nb O Nb O O Nb O O O O O O O", "tags": "11010011101110000100101101000010011000100000001101111100010111110011101111111111112121212122211211222122222122221212212212121221212111212111122211111111111111111111111111", "positions_angstrom": [[7.24, 5.12, 13.168], [5.776, 7.554, 9.693], [6.332, 1.3, 5.358], [5.7, 4.567, 13.241], [5.314, 8.679, 8.566], [4.929, 1.329, 6.212], [2.987, 9.846, 12.499], [7.272, 3.744, 10.578], [0.501, 8.016, 11.652], [9.841, 3.925, 7.086], [5.625, 3.888, 10.721], [8.184, 1.386, 15.072], [1.91, 1.232, 10.754], [1.359, 10.039, 5.605], [8.41, 9.022, 7.552], [3.289, 8.158, 5.785], [5.456, 6.79, 6.582], [7.852, 4.832, 11.68], [3.045, 9.826, 7.798], [9.927, 9.384, 7.123], [4.5, 6.654, 10.172], [8.284, 3.799, 7.547], [9.996, 1.684, 11.322], [9.998, 0.352, 18.31], [10.483, 0.13, 6.25], [0.111, 7.842, 14.518], [7.74, 1.018, 6.133], [6.879, 6.454, 7.276], [4.402, 2.863, 6.292], [0.426, 1.409, 7.12], [1.043, 3.747, 11.612], [3.821, 6.833, 6.564], [3.861, 0.31, 5.522], [4.269, 2.472, 12.718], [7.019, 6.707, 13.581], [8.003, 7.577, 6.947], [0.567, 2.962, 7.512], [3.082, 6.84, 8.043], [0.773, 2.402, 10.654], [7.867, 2.301, 7.119], [8.279, 9.181, 9.144], [9.19, 0.723, 5.379], [6.716, 6.516, 8.895], [3.444, 5.372, 5.938], [4.472, 10.071, 8.571], [1.948, 3.514, 6.937], [5.75, 8.179, 20.921], [3.924, 10.254, 10.102], [2.856, 9.693, 6.168], [8.327, 0.026, 15.957], [7.524, 2.237, 11.153], [3.482, 5.82, 9.19], [6.704, 8.137, 10.897], [8.556, 1.225, 11.878], [8.104, 3.951, 9.139], [0.556, 2.949, 9.13], [3.469, 4.04, 6.888], [3.374, 4.859, 12.06], [7.447, 10.14, 6.914], [8.147, 1.618, 19.83], [4.709, 3.872, 12.123], [1.422, 9.025, 10.733], [1.903, 5.139, 11.435], [1.166, 6.52, 11.939], [3.98, 4.497, 8.393], [5.157, 0.792, 7.746], [2.099, 5.4, 9.871], [8.234, 10.187, 11.529], [2.543, 10.24, 10.984], [7.414, 4.981, 6.851], [8.193, 8.814, 10.699], [9.487, 7.884, 11.06], [6.968, 7.211, 19.539], [2.524, 3.187, 21.036], [3.776, 10.447, 20.735], [9.118, 2.484, 15.792], [9.656, 10.462, 21.193], [10.13, 8.656, 15.849], [6.048, 3.285, 20.991], [0.162, 5.959, 19.675], [5.303, 0.665, 17.205], [8.29, 7.742, 17.881], [2.478, 9.594, 24.633], [4.287, 1.954, 19.522], [2.476, 2.91, 23.108], [4.262, 4.177, 20.438], [5.975, 8.159, 23.113], [4.746, 9.287, 17.097], [4.226, 6.756, 22.627], [1.924, 0.795, 19.901], [9.477, 9.59, 24.638], [7.726, 9.278, 22.82], [2.475, 1.534, 24.58], [8.409, 8.245, 20.485], [4.016, 9.525, 19.033], [4.228, 0.245, 24.205], [9.621, 6.231, 18.084], [7.804, 3.645, 20.149], [2.476, 6.784, 24.583], [0.726, 9.277, 22.817], [0.729, 6.757, 22.626], [4.381, 6.67, 15.662], [0.726, 4.028, 22.815], [5.976, 2.911, 23.108], [7.727, 0.243, 24.206], [2.474, 4.342, 24.634], [7.725, 6.758, 22.627], [2.808, 5.688, 20.586], [4.225, 1.506, 22.624], [7.727, 5.494, 24.206], [0.729, 1.506, 22.622], [9.476, 2.91, 23.107], [8.068, 5.477, 19.402], [5.978, 4.339, 24.637], [5.362, 5.771, 19.962], [4.226, 5.494, 24.208], [7.728, 1.506, 22.623], [7.773, 10.079, 20.786], [0.727, 5.493, 24.205], [9.477, 6.781, 24.58], [10.351, 1.34, 20.093], [4.227, 4.028, 22.819], [2.785, 8.616, 21.015], [9.476, 8.16, 23.112], [0.857, 3.174, 19.083], [4.23, 9.28, 22.816], [9.476, 1.53, 24.576], [5.196, 4.078, 16.352], [2.478, 8.16, 23.11], [3.973, 7.392, 19.91], [0.727, 0.245, 24.204], [3.446, 4.133, 18.483], [7.442, 3.821, 16.34], [5.462, 7.703, 18.258], [5.976, 9.588, 24.642], [6.397, 8.672, 15.909], [9.477, 4.34, 24.635], [0.259, 8.304, 18.24], [6.204, 1.292, 18.843], [6.919, 3.158, 18.283], [1.042, 4.647, 20.708], [5.978, 1.528, 24.575], [7.727, 4.028, 22.818], [5.974, 6.779, 24.582], [7.428, 10.038, 18.608], [1.911, 0.707, 14.616], [2.618, 4.324, 15.67], [8.066, 4.391, 14.343], [2.737, 9.296, 16.63], [1.578, 7.821, 17.074], [8.521, 1.267, 13.496], [2.511, 2.269, 18.704], [7.039, 5.868, 16.42], [4.251, 2.01, 15.037], [6.727, 2.084, 15.309], [3.752, 5.137, 16.785], [0.094, 4.316, 15.064], [2.641, 9.634, 14.372], [5.834, 0.342, 20.648], [9.016, 9.555, 17.435], [0.745, 6.129, 16.739], [1.75, 7.81, 14.918], [6.218, 7.0, 15.293], [2.981, 6.862, 18.006], [9.964, 6.43, 14.285], [9.196, 4.588, 17.043], [0.303, 8.727, 13.135], [9.681, 3.274, 20.979], [2.573, 1.822, 17.007], [4.378, 9.966, 14.888]]}, "structure_after_r2SCAN": {"cell_angstrom": [10.5, 10.5, 30.0], "elements": "Si Si O O O Si O Si Si O O Si O O Si O O O O O O Si O O Si Si Si Si O O O Si O O O O Si O Si O O O O O Si O O O Si O O Si O Si O O Si O O O Si O Si O O O O O Si O Si O Hf O Hf O O O O O O O O O Hf Hf Hf Hf O O O O O O O Hf Hf Hf O O O O O Hf Hf O O O O Hf O Hf O O O Hf O Hf Hf O Hf O O Hf O O O O Hf Hf Hf O Hf O O O O O Hf O Hf O O O O O O O O Nb O Nb O Ac O Nb Ac Nb O Nb O O Nb O O O O O O O", "tags": "11010011101110000100101101000010011000100000001101111100010111110011101111111111112121212122211211222122222122221212212212121221212111212111122211111111111111111111111111", "positions_angstrom": [[7.364, 5.33, 13.095], [5.797, 7.572, 9.696], [6.332, 1.3, 5.358], [5.816, 4.772, 13.183], [5.314, 8.679, 8.566], [4.929, 1.329, 6.212], [3.127, 9.92, 12.477], [7.312, 3.833, 10.586], [0.545, 8.117, 11.662], [9.841, 3.925, 7.086], [5.676, 4.028, 10.686], [8.563, 1.687, 15.056], [1.966, 1.288, 10.768], [1.359, 10.039, 5.605], [8.41, 9.022, 7.552], [3.289, 8.158, 5.785], [5.456, 6.79, 6.582], [7.927, 4.971, 11.601], [3.045, 9.826, 7.798], [9.927, 9.384, 7.123], [4.515, 6.676, 10.168], [8.284, 3.799, 7.547], [10.03, 1.728, 11.282], [10.486, 0.754, 18.336], [10.483, 0.13, 6.25], [0.421, 8.186, 14.544], [7.74, 1.018, 6.133], [6.879, 6.454, 7.276], [4.402, 2.863, 6.292], [0.426, 1.409, 7.12], [1.108, 3.799, 11.606], [3.821, 6.833, 6.564], [3.861, 0.31, 5.522], [4.388, 2.655, 12.71], [7.21, 6.931, 13.459], [8.003, 7.577, 6.947], [0.567, 2.962, 7.512], [3.082, 6.84, 8.043], [0.822, 2.444, 10.657], [7.867, 2.301, 7.119], [8.279, 9.181, 9.144], [9.19, 0.723, 5.379], [6.716, 6.516, 8.895], [3.444, 5.372, 5.938], [4.472, 10.071, 8.571], [1.948, 3.514, 6.937], [6.216, 8.661, 20.864], [3.965, 10.309, 10.087], [2.856, 9.693, 6.168], [8.801, 0.397, 16.014], [7.552, 2.352, 11.228], [3.505, 5.834, 9.188], [6.724, 8.174, 10.888], [8.6, 1.303, 11.876], [8.104, 3.951, 9.139], [0.556, 2.949, 9.13], [3.469, 4.04, 6.888], [3.419, 5.001, 12.058], [7.447, 10.14, 6.914], [8.615, 2.035, 19.76], [4.793, 4.049, 12.1], [1.497, 9.076, 10.721], [1.934, 5.215, 11.429], [1.172, 6.585, 11.953], [3.98, 4.497, 8.393], [5.157, 0.792, 7.746], [2.111, 5.446, 9.864], [8.222, 10.279, 11.499], [2.605, 10.297, 10.996], [7.414, 4.981, 6.851], [8.206, 8.876, 10.714], [9.524, 7.984, 11.084], [7.437, 7.659, 19.51], [2.987, 3.642, 20.964], [4.26, 10.874, 20.648], [9.576, 2.828, 15.568], [10.105, 10.926, 21.21], [10.597, 9.065, 15.882], [6.5, 3.738, 20.924], [0.557, 6.346, 19.581], [5.724, 1.012, 17.161], [8.754, 8.138, 17.856], [2.936, 10.072, 24.564], [4.743, 2.347, 19.45], [2.934, 3.388, 23.038], [4.719, 4.641, 20.378], [6.434, 8.637, 23.044], [5.207, 9.637, 17.001], [4.684, 7.233, 22.558], [2.389, 1.22, 19.881], [9.936, 10.068, 24.569], [8.184, 9.755, 22.751], [2.934, 2.012, 24.511], [8.9, 8.699, 20.447], [4.474, 9.919, 18.961], [4.686, 0.722, 24.136], [10.012, 6.563, 17.986], [8.252, 4.046, 20.071], [2.935, 7.262, 24.514], [1.185, 9.755, 22.748], [1.188, 7.234, 22.557], [4.853, 7.116, 15.656], [1.184, 4.505, 22.746], [6.435, 3.388, 23.038], [8.186, 0.721, 24.137], [2.932, 4.82, 24.565], [8.183, 7.235, 22.558], [3.247, 6.14, 20.507], [4.684, 1.984, 22.554], [8.185, 5.972, 24.137], [1.187, 1.983, 22.553], [9.935, 3.388, 23.038], [8.481, 5.888, 19.342], [6.436, 4.816, 24.567], [5.81, 6.243, 19.952], [4.684, 5.972, 24.139], [8.186, 1.984, 22.554], [8.24, 10.531, 20.73], [1.186, 5.971, 24.136], [9.935, 7.258, 24.511], [10.822, 1.768, 20.097], [4.685, 4.506, 22.75], [3.251, 9.057, 20.954], [9.935, 8.638, 23.042], [1.324, 3.622, 19.049], [4.688, 9.758, 22.747], [9.935, 2.007, 24.507], [5.661, 4.54, 16.281], [2.936, 8.638, 23.041], [4.418, 7.833, 19.834], [1.186, 0.722, 24.134], [3.928, 4.545, 18.422], [7.881, 4.19, 16.279], [5.946, 8.107, 18.2], [6.434, 10.066, 24.572], [6.886, 9.05, 15.802], [9.936, 4.818, 24.565], [0.713, 8.708, 18.231], [6.651, 1.688, 18.758], [7.339, 3.554, 18.23], [1.489, 5.101, 20.639], [6.436, 2.006, 24.506], [8.185, 4.506, 22.748], [6.432, 7.257, 24.513], [7.878, 10.427, 18.59], [2.355, 1.042, 14.567], [3.072, 4.725, 15.598], [8.26, 4.674, 14.254], [3.185, 9.62, 16.551], [1.973, 8.187, 17.021], [8.649, 1.345, 13.484], [2.955, 2.686, 18.676], [7.573, 6.264, 16.4], [4.668, 2.387, 15.052], [7.146, 2.406, 15.404], [4.189, 5.546, 16.726], [0.53, 4.668, 14.979], [3.076, 9.963, 14.384], [6.302, 0.794, 20.587], [9.505, 9.944, 17.479], [1.194, 6.476, 16.724], [2.081, 8.151, 14.842], [6.693, 7.355, 15.258], [3.434, 7.265, 17.941], [10.179, 6.798, 14.492], [9.653, 4.857, 17.014], [0.389, 8.915, 13.086], [10.13, 3.713, 20.921], [2.973, 2.21, 16.989], [4.826, 10.33, 14.82]]}, "run_times": ["melt and quench of 2 cells with the learned potential PET-MAD, 64 runs (170 atoms): 3,037 to 6,193 s each on 4 vCPUs (AMD EPYC, Intel Xeon).", "r²SCAN relaxation, 128 runs (170 atoms): 350 to 2,711 s each on 16 vCPUs (AMD EPYC, Intel Xeon).", "HSE06 single point, 4 runs (170 atoms): 1,071 to 3,193 s each on 16 vCPUs (AMD EPYC, Intel Xeon)."]}